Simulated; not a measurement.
{"formula": "CuNbO3", "space_group": "P2_1/c", "property": "point defect", "of": {"defect": "W on Nb's site"}, "method": {"name": "DD-RSH-CAM supercell at one k-point, with the atoms held where r²SCAN left them after a search in PBEsol, and corrected for its size", "program": "VASP 6.6.1, with our DFT code for the band gap and the permittivities, and pydefect 0.10.1 for the correction", "known_error": "Seventeen donors' levels were 0.19 eV from measured ones on average, but the six deeper than 0.1 eV were 0.4 off and the worst 1.7."}, "notes": ["Charges from +1 to −1 were calculated, in a supercell of 80 atoms whose images lie 10.2 Å apart. There, at one mean-value k-point, away from Γ, VASP relaxed eleven defect structures with PBEsol, and then, with r²SCAN, the best at each charge that the defect held. A relaxation stops, often at its first step in the second functional, once it is predicted to gain under 4 meV more in the first or 8 meV in the second, and that gain is counted. One that runs out of steps may have up to 50 meV left. The size correction (after Kumagai and Oba) uses a static permittivity of 35 to 54 by axis. Of two sites it is on the one that is lowest at a charge of +1, by 0.00 eV in PBEsol. Its other charges were started only there, and on another site its levels may differ.", "Spin–orbit coupling is left out, though it is strong in the 5d shell of W, so any level or spin that involves that shell is less sure.", "The remaining notes are on the crystal's structure and ground state.", "A real form can lie above another if it is made at high pressure or temperature. DFT can also misrank two forms, as r²SCAN puts rutile above anatase, and hcp Co above bcc.", "r²SCAN binds monovalent Cu in oxides too weakly against divalent Cu and the metal, by about 0.1 eV for each Cu atom in our test against measurement. So it makes Cu₂O unstable against CuO and Cu, though the real one is stable.", "r²SCAN puts Cu's and Ag's filled d levels too high, so such a compound's gap is typically 0.8 to 1.5 eV too narrow, and can close."], "caution": "Some of these results are doubtful; see the notes after them.", "structure": {"cell": {"a": 5.65, "b": 5.115, "c": 7.685, "beta": 95.35}, "sites": [["Cu", "4e", 0.2403, 0.2303, 0.0025], ["Nb", "4e", 0.2584, 0.732, 0.2815], ["O", "4e", 0.0527, 0.0646, 0.8079], ["O", "4e", 0.247, 0.6215, 0.0056], ["O", "4e", 0.437, 0.0549, 0.1917]], "relaxed_in": "r²SCAN", "starting_structure": "a measured one from the Crystallography Open Database"}, "values": {"stable_charges": null, "transition_levels": null}, "ground_state": {"method": "r²SCAN", "program": "our DFT code", "energy_above_hull_meV_per_atom": 73, "magnetic_order": "none"}, "notes_on_the_results": {"notes": ["VASP then ran DD-RSH-CAM on two of the defect's structures and on the perfect cell, with the atoms held. Those are the states that were stable in r²SCAN or might become so, with any other spin that lay lowest in PBEsol but that neither of the two could hold, and the hybrid hasn't tested any other charge. The valence-band top is the perfect cell's highest level, moved by r²SCAN's step from its k-point to the true top, and the gap of 2.4 eV is DD-RSH-CAM's by our DFT code. DD-RSH-CAM's share of exact exchange falls from 100% at short range to 11% at long range, which is the inverse of the crystal's electronic permittivity, and is half way between at 0.3 Å. Where a band edge is made of d levels whose shell isn't full, DD-RSH-CAM's gap can be far too wide: by 1 to 3 eV in the monoxides from MnO to NiO (Liu et al., 2020, J. Phys.: Condens. Matter 32, 015502). In our tests it is 0.7 eV too wide in TiO₂, whose shell is empty, and in LiCoO₂, whose cobalt has no moment, it is 6.5 eV where HSE06 gives 4.2. In our tests DD-RSH-CAM gives Cu₂O its measured gap, but makes those of CuCl, CuBr and CuI 0.5 to 0.8 eV too wide.", "Its levels in DD-RSH-CAM aren't settled, since at a charge of 0 a carrier has a wide orbital, which in so small a cell gains up to 0.2 eV too much by exchange with itself.", "Counting from the valence-band top, the study from r²SCAN's energies, in HSE06's gap of 1.8 eV, has (+1/0) at 1.73 eV. That puts (+1/0) 0.09 eV below HSE06's conduction-band bottom.", "These further numbers aren't settled. By DD-RSH-CAM's own states, at +1 and 0, (+1/0) lies 0.57 eV below the conduction-band bottom. The energy of so spread an electron depends on the cell. At its one k-point, the perfect crystal's lowest empty level lies 0.00 eV above the conduction-band bottom, and the electron gains up to 0.22 eV by exchange with itself.", "The remaining notes are on the crystal's structure and ground state.", "The crystal's relaxation began in space group Pc with 20 atoms in the primitive cell, and ended within 0.03 Å of the higher symmetry of space group P2_1/c.", "Another structure of this formula, a measured one (COD 1530352) in space group C2/m, lies 41 meV per atom below the crystal."]}, "run_times": {"this_property": ["Our DFT code, r²SCAN DFPT permittivity and Born charges with their ground state (20 atoms, 96 k-points, further k-points of its own for the field's response): 64 s on 16 vCPUs (AMD EPYC).", "Our DFT code, RPA@r²SCAN dielectric matrix at one q-point with its ground state (20 atoms, 2 k-points, 923 empty bands, 150 eV screening cutoff): 24 s on 16 vCPUs (Intel Xeon).", "Our DFT code, DD-RSH-CAM single point (20 atoms, 72 k-points): 5.4 min on 16 vCPUs (Intel Xeon).", "Our DFT code, DD-RSH-CAM's screened stand-in single point with band energies (20 atoms, 72 k-points, bands at 4 k-points): 8.2 min on 16 vCPUs (Intel Xeon).", "Our DFT code, r²SCAN single point (20 atoms, 48 k-points): 16 s on 4 vCPUs (Intel Xeon).", "Our DFT code, r²SCAN single point (20 atoms, 168 k-points): 8 s on 16 vCPUs (AMD EPYC).", "Our DFT code, HSE06 single point with band energies (20 atoms, 72 k-points, bands at 4 k-points): 2.9 min on 16 vCPUs (Intel Xeon).", "Our DFT code, r²SCAN single point with band energies (20 atoms, 80 k-points, bands at 4 k-points): 19 s on 4 vCPUs (Intel Xeon).", "Our DFT code, r²SCAN DFPT Γ-point phonons, permittivity and Born charges with their ground state (20 atoms, 96 k-points, further k-points of its own for the field's response): 1.9 min on 16 vCPUs (AMD EPYC).", "pydefect, finite-size charge corrections, 13 runs: 2 to 3 s each on 4 vCPUs (AMD EPYC), summing to 32 s.", "Its runs, timed or not, include those on the perfect crystal, and the semilocal search for the defect's structures."]}}